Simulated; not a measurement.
{"material": "amorphous SiO₂/largely crystalline HfO₂ with an oxide layer of 50% Ca and 50% Sn", "family": "dipole layers between amorphous silica and largely crystalline hafnia", "design": {"dopant": "Sn", "codopant": "Ca", "share": 50}, "added_cations_1e14_per_cm2": {"Ca": 3.63, "Sn": 3.63}, "method": "Learned potentials made this structure. NEP89 quenched the two films, and PET-MAD relaxed them, and then, with every mass set to 25 u, melted the middle of the stack at 5000 K, held it at 3200 K for 4.5 ps, cooled it to 1400 K in 9 ps and then to 100 K, and relaxed it. r²SCAN at 500 eV (PAW, Γ point, dipole correction) then relaxed it for up to 12 steps, towards 0.12 eV/Å. Atoms tagged 0 stayed where the potentials put them, and those tagged 2 moved as one body. The undoped stacks' and crystalline oxides' values were calculated beforehand in the DFT code, with the same PAW files. A threshold shift is the vacuum step of a blank, which is the same stack with a layer of HfO₂, less this stack's.", "check_against_measurements": "This method missed its check: for six elements, differences between mean shifts were 0.32 V off, where 0.25 was allowed and predicting no change gives 0.44. That supports a large change's direction, and not its size. The other quantities are unchecked. No measured shift was compared for Ca. No measured shift was compared for Sn.", "limits": "There is no silicon channel, gate metal or fixed charge, and the layer was put at the interface by hand. The potentials have no explicit long-range electrostatics. PET-MAD's energies favour large dipoles more than r²SCAN's do, so it probably exaggerates differences between layers. The slab's free faces can set its gap. The melt's height is fixed by an assumed volume for each oxide, which the added thickness mostly repeats.", "note": "This is one small glass. Its step scatters from glass to glass by 0.6 to 1.2 V, depending on the layer, so only the mean of many is a prediction. A state's shares are as the DFT code divides it among the atoms, and another division would give other shares.", "zero_of_the_shifts": "The blank only adds HfO₂ to HfO₂, which should shift nothing, yet its vacuum step lies 0.26 ± 0.05 V from that of the stack with no layer, for an unknown cause. So the zero of these shifts is unsure by about that much, and those from the blank were mostly more negative than the measured ones.", "threshold_shift_of_all_cells_V": {"mean": -0.522, "standard_error": 0.074, "cells": 123, "mean_from_the_stack_with_no_layer": -0.273}, "r2SCAN": {"vacuum_step_hafnia_less_silica_eV": -2.092, "slab_gap_eV": 2.962, "highest_filled_state_shares": {"O": 0.94, "Si": 0.04, "Hf": 0.0, "Ca": 0.02, "Sn": 0.0}, "lowest_empty_state_shares": {"O": 0.58, "Si": 0.02, "Hf": 0.07, "Ca": 0.04, "Sn": 0.29}, "threshold_shift_V": 0.39, "largest_force_left_eV_per_angstrom": 0.047, "dopants": {"Ca": {"effective_coordination_number": 4.79, "oxygen_bond_angstrom": 2.371, "share_of_its_oxygens_on_Si": 0.37, "share_of_its_oxygens_on_Hf": 0.53}, "Sn": {"effective_coordination_number": 4.73, "oxygen_bond_angstrom": 2.014, "share_of_its_oxygens_on_Si": 0.37, "share_of_its_oxygens_on_Hf": 0.58}}, "Si_O_Si_bridges": 42, "oxygens_on_one_Si": 12, "O_O_bonds": 0}, "structure_from_the_learned_potentials": {"cell_angstrom": [10.5, 10.5, 29.0], "elements": "O O O O O Si Si Si Si O Si Si O O O O O O O O Si Si O O Si Si O O O O Si O O Si Si O O Si O O Si Si Si Si O Si O O O O O O Si Si O O O Si O O O O O Si O O O O O Si O O Hf O Hf Hf Hf Hf O O O O O O O O O O O Hf O O O O O O O O O O O O O O Hf Hf Hf O O O O O Hf Hf Hf O O O O O Hf Hf Hf Hf Hf Hf O Hf O Hf Hf O O O O O Hf Hf O O Hf O O O O O O O O Ca Ca O Ca O O Ca Sn O O Sn O Sn Sn O", "tags": "01101001111001001110010101100011110000111111101110000111000000000011100122111121112121122122212112121221121221212121121212212222112211112122211211111111111111111111", "positions_angstrom": [[1.5, 6.109, 8.636], [0.218, 3.149, 10.281], [6.106, 2.58, 12.567], [9.453, 1.032, 5.309], [7.904, 0.595, 12.244], [4.208, 8.184, 6.314], [9.647, 2.476, 6.104], [7.172, 6.376, 13.716], [6.312, 0.992, 12.317], [2.513, 7.882, 12.257], [7.372, 4.957, 9.614], [3.072, 6.487, 8.502], [7.533, 4.379, 8.005], [5.752, 5.768, 13.078], [8.498, 3.562, 5.69], [2.8, 2.696, 7.628], [2.112, 1.441, 9.912], [7.889, 5.225, 14.572], [8.215, 6.771, 12.493], [9.347, 2.106, 7.667], [7.524, 4.675, 6.418], [10.083, 4.588, 10.74], [7.769, 8.031, 7.747], [1.616, 2.554, 12.384], [6.704, 9.218, 7.777], [0.311, 7.06, 9.006], [6.242, 8.304, 11.662], [3.265, 4.152, 5.543], [8.193, 6.123, 6.034], [9.105, 8.671, 5.507], [0.985, 1.892, 11.017], [7.26, 0.477, 15.274], [8.912, 0.695, 9.789], [5.642, 0.664, 15.097], [9.963, 10.041, 5.82], [0.976, 9.902, 5.301], [5.645, 8.907, 6.592], [2.952, 1.328, 8.492], [5.461, 0.204, 13.522], [7.344, 5.716, 17.772], [7.622, 7.67, 11.222], [2.593, 8.116, 10.682], [9.049, 0.006, 11.229], [1.898, 4.143, 12.69], [10.011, 6.035, 9.971], [2.338, 2.895, 6.071], [0.056, 0.625, 11.572], [3.459, 6.869, 10.027], [7.441, 6.572, 9.968], [3.351, 7.867, 7.667], [0.69, 3.065, 5.939], [9.98, 10.101, 7.442], [4.397, 5.188, 6.182], [4.857, 10.148, 9.872], [5.86, 9.124, 9.149], [1.623, 9.353, 14.939], [5.934, 4.643, 5.978], [2.359, 10.478, 5.916], [3.961, 5.355, 7.75], [3.424, 9.337, 5.494], [2.252, 0.192, 7.548], [2.692, 1.472, 5.321], [4.458, 0.77, 8.756], [8.807, 7.499, 6.64], [10.143, 7.243, 7.504], [4.354, 6.725, 5.567], [1.101, 8.222, 9.893], [8.481, 4.249, 10.624], [5.915, 4.413, 10.102], [9.003, 0.622, 8.224], [7.481, 0.161, 7.794], [8.806, 8.884, 11.046], [3.973, 4.936, 23.271], [5.123, 3.185, 23.695], [8.111, 8.406, 19.55], [5.094, 3.239, 17.161], [0.126, 6.696, 18.163], [0.068, 10.255, 18.202], [10.373, 3.195, 23.699], [1.503, 10.149, 20.056], [4.714, 4.532, 18.869], [2.002, 3.199, 19.809], [2.681, 3.193, 23.646], [1.508, 8.535, 17.886], [5.443, 4.936, 21.882], [9.556, 1.771, 18.407], [4.939, 5.417, 16.534], [5.442, 8.438, 21.879], [10.369, 10.194, 23.694], [5.448, 10.124, 18.254], [7.928, 10.192, 23.645], [7.97, 8.442, 21.688], [5.444, 1.439, 21.876], [9.681, 3.143, 15.911], [2.678, 10.19, 23.642], [9.242, 10.132, 19.782], [1.958, 5.581, 17.714], [2.722, 1.445, 21.687], [1.702, 0.995, 17.894], [2.72, 8.443, 21.682], [9.443, 8.41, 17.959], [5.12, 10.188, 23.692], [5.118, 6.686, 23.694], [7.205, 3.278, 16.874], [5.496, 6.555, 18.21], [1.308, 10.194, 22.169], [2.827, 1.272, 19.488], [7.971, 4.94, 21.69], [10.369, 6.691, 23.695], [1.93, 4.756, 14.208], [7.926, 6.695, 23.645], [3.056, 7.097, 15.183], [6.562, 3.189, 22.17], [8.013, 1.317, 19.599], [1.312, 3.195, 22.171], [4.014, 10.041, 19.674], [6.736, 6.645, 20.023], [7.973, 1.444, 21.688], [6.683, 10.147, 20.044], [7.93, 3.192, 23.646], [2.915, 5.067, 19.548], [3.971, 8.438, 23.268], [9.221, 8.441, 23.273], [8.122, 5.062, 19.55], [6.558, 6.688, 22.17], [9.224, 4.941, 23.274], [2.677, 6.693, 23.638], [3.976, 1.438, 23.27], [1.506, 6.7, 19.992], [8.637, 4.828, 16.319], [6.559, 10.19, 22.169], [0.192, 8.443, 21.883], [3.086, 3.428, 16.648], [7.261, 3.207, 19.983], [4.11, 8.319, 17.756], [4.545, 1.641, 18.374], [9.225, 1.444, 23.274], [2.787, 8.4, 19.555], [0.194, 1.447, 21.883], [2.722, 4.938, 21.685], [1.306, 6.692, 22.166], [9.304, 6.746, 19.809], [7.088, 0.783, 17.867], [0.192, 4.942, 21.881], [4.828, 10.079, 16.078], [5.578, 0.547, 10.98], [5.165, 2.128, 15.474], [0.565, 4.944, 12.048], [6.662, 8.411, 18.012], [0.848, 3.105, 17.511], [1.122, 7.358, 13.851], [9.633, 0.048, 16.451], [8.112, 8.818, 16.01], [6.751, 7.668, 14.583], [3.337, 4.436, 11.988], [4.782, 8.166, 13.204], [8.427, 1.659, 16.469], [4.064, 6.808, 19.707], [3.511, 9.448, 10.434], [2.907, 8.853, 16.228], [9.741, 4.734, 18.333], [5.279, 4.238, 11.933], [3.005, 5.243, 15.896], [10.012, 6.374, 16.253]]}, "structure_after_r2SCAN": {"cell_angstrom": [10.5, 10.5, 29.0], "elements": "O O O O O Si Si Si Si O Si Si O O O O O O O O Si Si O O Si Si O O O O Si O O Si Si O O Si O O Si Si Si Si O Si O O O O O O Si Si O O O Si O O O O O Si O O O O O Si O O Hf O Hf Hf Hf Hf O O O O O O O O O O O Hf O O O O O O O O O O O O O O Hf Hf Hf O O O O O Hf Hf Hf O O O O O Hf Hf Hf Hf Hf Hf O Hf O Hf Hf O O O O O Hf Hf O O Hf O O O O O O O O Ca Ca O Ca O O Ca Sn O O Sn O Sn Sn O", "tags": "01101001111001001110010101100011110000111111101110000111000000000011100122111121112121122122212112121221121221212121121212212222112211112122211211111111111111111111", "positions_angstrom": [[1.5, 6.109, 8.636], [0.191, 3.054, 10.287], [6.098, 2.406, 12.618], [9.453, 1.032, 5.309], [7.913, 0.464, 12.222], [4.208, 8.184, 6.314], [9.647, 2.476, 6.104], [7.194, 6.14, 13.652], [6.319, 0.823, 12.294], [2.517, 7.804, 12.252], [7.372, 4.884, 9.608], [3.072, 6.487, 8.502], [7.533, 4.379, 8.005], [5.78, 5.556, 12.992], [8.498, 3.562, 5.69], [2.8, 2.696, 7.628], [2.114, 1.401, 9.907], [7.931, 4.965, 14.465], [8.229, 6.637, 12.464], [9.347, 2.106, 7.667], [7.524, 4.675, 6.418], [10.082, 4.511, 10.723], [7.769, 8.031, 7.747], [1.586, 2.416, 12.38], [6.704, 9.218, 7.777], [0.294, 7.031, 9.009], [6.263, 8.208, 11.665], [3.265, 4.152, 5.543], [8.193, 6.123, 6.034], [9.105, 8.671, 5.507], [0.963, 1.786, 10.999], [7.315, 0.083, 15.171], [8.907, 0.639, 9.79], [5.701, 0.283, 15.018], [9.963, 10.041, 5.82], [0.976, 9.902, 5.301], [5.645, 8.907, 6.592], [2.952, 1.328, 8.492], [5.477, -0.055, 13.434], [7.446, 5.311, 17.648], [7.628, 7.566, 11.213], [2.572, 8.085, 10.685], [9.055, -0.109, 11.198], [1.906, 3.99, 12.639], [10.014, 5.954, 9.946], [2.338, 2.895, 6.071], [0.063, 0.497, 11.542], [3.453, 6.848, 10.029], [7.425, 6.493, 9.95], [3.351, 7.867, 7.667], [0.69, 3.065, 5.939], [9.98, 10.101, 7.442], [4.397, 5.188, 6.182], [4.829, 10.111, 9.844], [5.845, 9.092, 9.136], [1.644, 9.028, 14.952], [5.934, 4.643, 5.978], [2.359, 10.478, 5.916], [3.961, 5.355, 7.75], [3.424, 9.337, 5.494], [2.252, 0.192, 7.548], [2.692, 1.472, 5.321], [4.458, 0.77, 8.756], [8.807, 7.499, 6.64], [10.143, 7.243, 7.504], [4.354, 6.725, 5.567], [1.072, 8.188, 9.916], [8.474, 4.184, 10.631], [5.924, 4.282, 10.068], [9.003, 0.622, 8.224], [7.481, 0.161, 7.794], [8.81, 8.772, 11.004], [4.083, 4.499, 23.147], [5.233, 2.748, 23.572], [8.218, 7.979, 19.435], [5.175, 2.851, 17.074], [0.219, 6.274, 18.046], [0.159, 9.828, 18.067], [10.483, 2.758, 23.576], [1.594, 9.726, 19.929], [4.807, 4.12, 18.771], [2.098, 2.773, 19.679], [2.791, 2.755, 23.523], [1.602, 8.11, 17.787], [5.553, 4.499, 21.758], [9.675, 1.361, 18.29], [5.033, 5.064, 16.438], [5.552, 8.001, 21.756], [10.479, 9.756, 23.571], [5.54, 9.729, 18.176], [8.038, 9.755, 23.522], [8.079, 8.005, 21.564], [5.554, 1.002, 21.753], [9.728, 2.748, 15.752], [2.788, 9.752, 23.519], [9.348, 9.707, 19.656], [2.061, 5.199, 17.6], [2.832, 1.007, 21.564], [1.821, 0.552, 17.752], [2.83, 8.006, 21.559], [9.54, 7.991, 17.84], [5.23, 9.751, 23.569], [5.228, 6.249, 23.571], [7.284, 2.898, 16.754], [5.599, 6.173, 18.105], [1.418, 9.757, 22.046], [2.91, 0.852, 19.367], [8.081, 4.503, 21.566], [10.479, 6.254, 23.572], [1.955, 4.558, 14.169], [8.036, 6.258, 23.522], [3.181, 6.798, 15.102], [6.672, 2.751, 22.046], [8.137, 0.897, 19.475], [1.422, 2.758, 22.048], [4.11, 9.635, 19.591], [6.844, 6.217, 19.901], [8.083, 1.007, 21.565], [6.791, 9.727, 19.926], [8.04, 2.755, 23.523], [3.008, 4.646, 19.429], [4.081, 8.0, 23.144], [9.331, 8.004, 23.15], [8.227, 4.63, 19.412], [6.668, 6.251, 22.047], [9.334, 4.504, 23.15], [2.787, 6.256, 23.515], [4.086, 1.001, 23.147], [1.606, 6.273, 19.876], [8.712, 4.446, 16.17], [6.669, 9.752, 22.046], [0.302, 8.006, 21.76], [3.192, 3.091, 16.512], [7.367, 2.777, 19.856], [4.208, 7.948, 17.676], [4.626, 1.238, 18.274], [9.335, 1.006, 23.151], [2.888, 7.983, 19.446], [0.304, 1.01, 21.76], [2.832, 4.501, 21.562], [1.416, 6.255, 22.043], [9.406, 6.316, 19.689], [7.179, 0.394, 17.76], [0.302, 4.505, 21.758], [4.9, 9.689, 15.987], [5.583, 0.5, 10.934], [5.227, 1.736, 15.42], [0.597, 4.849, 12.022], [6.761, 8.01, 17.91], [0.956, 2.668, 17.302], [1.179, 7.072, 13.819], [9.683, -0.34, 16.347], [8.172, 8.436, 15.934], [6.742, 7.383, 14.562], [3.35, 4.262, 11.934], [4.774, 7.897, 13.146], [8.491, 1.271, 16.342], [4.159, 6.386, 19.592], [3.487, 9.418, 10.424], [2.995, 8.522, 16.161], [9.838, 4.307, 18.191], [5.288, 4.02, 11.874], [3.109, 4.937, 15.808], [10.11, 5.968, 16.135]]}, "run_times": ["melt and quench of 2 cells with the learned potential PET-MAD, 64 runs (164 atoms): 2,916 to 5,098 s each on 4 vCPUs (AMD EPYC, Intel Xeon).", "r²SCAN relaxation, 128 runs (164 atoms): 119 to 1,020 s each on 16 vCPUs (AMD EPYC, Intel Xeon).", "HSE06 single point, 2 runs (164 atoms): 821 to 843 s each on 16 vCPUs (Intel Xeon)."]}